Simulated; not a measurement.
{"conductor": "Ta (bcc)", "boundary": "Σ19 (116)[1-10] symmetric tilt boundary", "disorientation_deg": 26.5, "series": ["The resistance of grain boundaries in Ta (bcc): symmetric tilt about [1-10]", "The resistance of the Σ19 (116)[1-10] symmetric tilt boundary in cubic conductors"], "method": "Landauer transmission at zero bias between two semi-infinite perfect crystals, from plane-wave PAW DFT in our DFT code, in r²SCAN, PBEsol, LAK (the meta-GGA of Lebeda, Aschebrock and Kümmel) and PBEsol+SOC (with spin–orbit coupling), all on one structure. The junction's potential comes from a slab of 92 atoms, with about 15 Å or more of each crystal, k-points that span 38 Å or more, a Gaussian smearing of 0.1 eV and no search for lower electronic states. Each crystal's potential comes from a bulk run of its own. The plane waves fade out smoothly around 330 eV in r²SCAN, 300 eV in PBEsol, 570 eV in LAK and 300 eV in PBEsol+SOC. The conductance per area, G, is averaged over the electrons' energies at 300 K, with the atoms at rest, and is summed over 454 inequivalent k-points in r²SCAN, which the program refined. With G₁ and G₂ the perfect crystals' ballistic conductances, the specific resistance is 1/G − (1/G₁ + 1/G₂)/2, a formula that takes the arriving electrons' directions to be randomised. 1 fΩ m² is 10⁻¹⁵ Ω m². In r²SCAN, PBEsol, LAK and PBEsol+SOC we left out the program's second self-consistent run, at 300 K and on refined k-points.", "structure_found_by": "The clean boundary is flat, ordered and at 0 K. 1,331 trials on interatomic potentials, ranked by the learned potential PET-MAD, proposed its forms. r²SCAN relaxed the best in a periodic bicrystal, whose boundaries are about 12 Å apart, and this is the lowest that ended soundly, or the simplest that ties with it. It was then set between two perfect crystals at r²SCAN's lattice, which were held at the offset of that bicrystal's grains, and r²SCAN relaxed the 19 Å between them again, in a slab with about 7 Å or more of each.", "tests": "On 15 ordered grain boundaries in 11 conductors, 25 Å of each crystal in the slab changed the resistance by at most 0.5%. Relaxing a region about 10 Å thicker around each of those boundaries changed its resistance by at most 2%. As a second code, SIESTA with TBtrans repeated 200 of our smaller ordered boundaries in PBEsol, on the same structures and by the same formula. Of those, 95 had a guest, and 183 were drawn at random. It gave no result on 2 more. Our DFT code's whole resistance differed from SIESTA's by a median 1.3%, and by at most 20%.", "lab_check": "This method missed its lab check. As a share of what measured polycrystals show for each boundary crossed, which is itself uncertain by up to twofold, the median resistance of clean coincidence boundaries was about 90% in Al, 20% in Cu and 20% in Ni. Against less certain measurements it was about 50% in Au and 80% in Mo. Aluminium's coherent twin resisted 9 times as much as in its one measurement, in each of two programs. Earlier studies by this method missed too, as real boundaries in bulk metals resisted more than the calculated ones.", "results": {"r²SCAN": {"specific_resistance_fOhm_m2": 0.669, "conductance_per_fOhm_m2": 0.8091, "perfect_crystal's_ballistic_conductance_per_fOhm_m2": 1.76, "percent_of_channels_reflected": 54.1, "program's_estimate_of_the_k_sum's_error_in_the_conductance_percent": 0.6}, "PBEsol": {"specific_resistance_fOhm_m2": 0.643, "conductance_per_fOhm_m2": 0.8373, "perfect_crystal's_ballistic_conductance_per_fOhm_m2": 1.81, "percent_of_channels_reflected": 53.8, "program's_estimate_of_the_k_sum's_error_in_the_conductance_percent": 0.8}, "LAK": {"specific_resistance_fOhm_m2": 0.705, "conductance_per_fOhm_m2": 0.7694, "perfect_crystal's_ballistic_conductance_per_fOhm_m2": 1.68, "percent_of_channels_reflected": 54.2, "program's_estimate_of_the_k_sum's_error_in_the_conductance_percent": 0.7}, "PBEsol+SOC": {"specific_resistance_fOhm_m2": 0.655, "conductance_per_fOhm_m2": 0.8271, "perfect_crystal's_ballistic_conductance_per_fOhm_m2": 1.8, "percent_of_channels_reflected": 54.2, "program's_estimate_of_the_k_sum's_error_in_the_conductance_percent": 0.8}}, "range_across_methods_as_percent_of_their_mean": 9.3, "resistivity_that_one_such_boundary_across_a_line_every_10_nm_would_add_uOhm_cm": {"r²SCAN": 6.69, "PBEsol": 6.43, "LAK": 7.05, "PBEsol+SOC": 6.55}, "copper_calculated_likewise": {"boundary": "Σ5 (210)[001] symmetric tilt boundary", "specific_resistance_fOhm_m2": {"r²SCAN": 0.142, "PBEsol": 0.14, "LAK": 0.146}, "this_boundary's_over_that": {"r²SCAN": 4.7, "PBEsol": 4.6, "LAK": 4.8}}, "the_boundary": {"about": "In r²SCAN, for the clean boundary in the periodic bicrystal. A bond joins atoms within 3.99 Å. An atom is disturbed if its neighbours lie, as a root mean square, over a tenth of the shortest bond from their places in either grain.", "lattice_constants_A": [3.305, 3.305, 3.305], "energy_J_m2": 1.442, "excess_volume_A3_per_A2": 0.07, "repeat's_area_A2": 33.7, "the_boundary's_plane_is": "no mirror or glide plane", "disturbed_atoms_per_nm2": 29.7, "net_bonds_missing_per_nm2": 0.0, "shortest_distances_A": {"bicrystal": {"Ta–Ta": 2.54}, "bulk": {"Ta–Ta": 2.86}}}, "its_electrons": {"method": "r²SCAN", "percent_reflected_at_0.15_eV_below_the_Fermi_level_at_it_and_0.15_eV_above": [56, 54, 54], "least_and_most_Bader_charge_e": {"between_the_crystals": {"Ta": [-0.19, 0.1]}, "in_the_lower_crystal": {"Ta": 0.0}}}, "structure": {"repeat_in_the_plane_A": [[4.6737, 0.0, 0.0], [0.0, 7.2027, 0.0]], "lower_crystal": {"fills_the_heights_below_A": 2.715, "vectors_A": [[-4.6737, 0.0, 0.0], [0.0, -7.2027, 0.0], [2.3369, 2.2745, 0.5361]], "atoms_A": [["Ta", 4.222, 3.601, 6.2]]}, "atoms_between_A": [["Ta", 4.223, 4.354, 2.986], ["Ta", 1.887, 6.636, 3.516], ["Ta", 4.22, 1.706, 4.049], ["Ta", 1.882, 3.983, 4.594], ["Ta", 4.223, 6.259, 5.125], ["Ta", 1.882, 1.325, 5.656], ["Ta", 4.215, 3.602, 6.21], ["Ta", 1.883, 5.885, 6.753], ["Ta", 4.239, 0.932, 7.258], ["Ta", 1.879, 3.224, 7.801], ["Ta", 4.177, 5.521, 8.372], ["Ta", 1.964, 0.555, 8.865], ["Ta", 4.271, 2.851, 9.357], ["Ta", 1.715, 5.187, 9.983], ["Ta", 4.413, 0.167, 10.543], ["Ta", 2.095, 2.493, 10.895], ["Ta", 3.678, 4.754, 11.612], ["Ta", 0.0, 2.181, 12.4], ["Ta", 2.337, 0.032, 12.4], ["Ta", 0.995, 4.754, 13.188], ["Ta", 2.578, 2.493, 13.905], ["Ta", 0.261, 0.167, 14.257], ["Ta", 2.959, 5.187, 14.817], ["Ta", 0.403, 2.851, 15.443], ["Ta", 2.71, 0.555, 15.935], ["Ta", 0.496, 5.521, 16.428], ["Ta", 2.794, 3.224, 16.999], ["Ta", 0.435, 0.932, 17.542], ["Ta", 2.791, 5.885, 18.047], ["Ta", 0.458, 3.602, 18.59], ["Ta", 2.792, 1.325, 19.144], ["Ta", 0.451, 6.259, 19.675], ["Ta", 2.791, 3.983, 20.206], ["Ta", 0.454, 1.706, 20.751], ["Ta", 2.787, 6.636, 21.284], ["Ta", 0.451, 4.354, 21.814]], "upper_crystal": {"fills_the_heights_above_A": 22.085, "vectors_A": [[4.6737, 0.0, 0.0], [0.0, 7.2027, 0.0], [-2.3369, -2.2745, 0.5361]], "atoms_A": [["Ta", 0.452, 3.601, 18.6]]}}, "run_times": ["r²SCAN relaxation between two leads, in our DFT code (62 atoms): 12 s on one H100.", "r²SCAN transmission in our DFT code (92 atoms): 90 s on one H100.", "PBEsol transmission in our DFT code (92 atoms): 87 s on one H100.", "LAK transmission in our DFT code (92 atoms): 83 s on one H100.", "PBEsol+SOC transmission in our DFT code (92 atoms): 353 s on one H100."]}